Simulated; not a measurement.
{"material": "amorphous Co₆₇Ta₁₈Si₁₅", "nominal_atomic_percent": {"Co": 67.0, "Si": 15.0, "Ta": 18.0}, "how_its_cells_were_made": "The learned potential PET-OMat-S 1.0 cooled 4 melts of about 100 atoms (starting temperature 2300 to 2400 K) at 25 to 27 K/ps, with its pressure corrected to DFT's, to 45% of their starting temperature, and then to 300 K in a few ps. VASP, in r²SCAN at one k-point, with collinear spin from a ferromagnetic start, then relaxed each glass's atoms and volume at 0 K. So fast a quench leaves more disorder than a real glass has, and the composition may really crystallise or unmix.", "cell": "Number 1 of 4. One cell's values scatter about the glass's.", "atoms_in_the_cell": {"Co": 66, "Si": 15, "Ta": 18}, "structure": {"method": "A learned potential's quench, relaxed in r²SCAN by VASP.", "cubic_cell_side_angstrom": 10.621, "positions_angstrom": {"Co": [[4.31, 4.47, 10.13], [6.24, 3.66, 0.3], [9.77, 9.9, 2.81], [4.77, 2.96, 3.62], [7.72, 5.71, 4.38], [3.27, 0.98, 6.87], [6.29, 6.83, 6.22], [7.41, 0.79, 9.15], [1.01, 4.02, 1.91], [10.17, 1.63, 2.16], [4.64, 3.09, 6.22], [9.85, 1.18, 9.66], [8.44, 4.58, 0.4], [1.17, 8.73, 3.74], [5.44, 7.53, 8.22], [8.01, 0.02, 6.63], [2.7, 5.51, 6.0], [0.6, 5.51, 7.48], [8.8, 9.34, 9.25], [0.9, 0.93, 6.03], [9.31, 8.25, 0.86], [1.27, 1.13, 8.27], [7.85, 7.13, 8.07], [7.0, 8.03, 10.28], [8.2, 8.21, 5.9], [7.04, 3.19, 4.79], [9.28, 3.99, 5.65], [3.65, 2.69, 1.35], [0.92, 0.41, 3.9], [1.54, 10.33, 1.75], [2.84, 1.88, 4.78], [6.68, 5.47, 9.39], [3.35, 8.84, 2.59], [5.71, 3.21, 8.4], [1.66, 1.44, 0.03], [4.01, 7.56, 6.11], [4.99, 9.37, 9.69], [0.68, 3.25, 8.93], [5.51, 0.69, 7.64], [0.92, 6.28, 3.24], [10.36, 7.93, 7.91], [9.21, 4.92, 8.46], [10.06, 6.12, 1.49], [10.15, 9.6, 5.35], [7.89, 3.1, 9.19], [8.86, 10.53, 0.72], [2.85, 8.55, 0.28], [7.56, 8.96, 2.17], [4.53, 6.68, 2.33], [3.92, 10.61, 0.95], [0.21, 5.02, 10.29], [3.2, 2.7, 8.67], [5.85, 9.36, 5.96], [0.6, 2.85, 4.29], [1.77, 9.52, 7.2], [5.54, 10.08, 3.0], [7.92, 2.11, 0.76], [0.68, 7.22, 10.03], [3.07, 0.0, 9.2], [6.91, 3.76, 2.52], [7.73, 0.88, 2.78], [3.58, 0.74, 3.02], [3.05, 7.06, 4.06], [2.3, 5.21, 8.92], [6.53, 10.48, 0.65], [4.68, 6.75, 10.36]], "Si": [[6.84, 9.3, 8.06], [4.16, 9.46, 7.47], [10.07, 3.0, 0.36], [2.18, 3.68, 10.58], [7.74, 9.84, 4.38], [9.26, 6.29, 6.36], [0.86, 8.12, 1.61], [10.09, 10.29, 7.57], [1.8, 2.0, 2.48], [8.9, 6.61, 10.01], [4.8, 4.59, 1.88], [5.7, 1.66, 2.01], [5.31, 8.51, 1.22], [0.48, 5.05, 5.04], [7.1, 2.07, 6.86]], "Ta": [[4.45, 5.29, 7.68], [5.94, 7.87, 3.97], [7.18, 4.67, 6.86], [1.87, 3.29, 6.63], [2.45, 6.07, 1.01], [9.3, 4.18, 2.98], [3.2, 9.72, 4.93], [0.73, 9.72, 9.93], [5.25, 5.2, 4.61], [9.1, 1.49, 4.71], [9.62, 2.39, 7.43], [5.63, 1.04, 4.9], [5.02, 1.55, 10.03], [7.12, 6.29, 1.71], [2.72, 7.61, 8.61], [9.27, 7.5, 3.63], [1.13, 7.49, 5.81], [2.7, 4.33, 3.76]]}}, "density": {"method": "The volume that VASP's r²SCAN gave after the learned potential's quench.", "known_error": "Against 31 measured amorphous metals it was 3% high on average, and its root-mean-square error in a change was 9%.", "g_per_cm3": 10.5}}